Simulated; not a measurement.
{"formula": "Sm2Zr2O7", "space_group": "Fd-3m", "property": "phonon spectrum", "method": {"name": "harmonic phonons by finite displacements in r²SCAN", "program": "Our DFT code for the forces and phonopy 4.13 for the interpolation, with our own scripts for the force constants and sums", "known_error": "In our tests of r²SCAN on insulators without moments, the highest optical frequency at Γ, without any longitudinal shift, was typically 1.3% from the measured one (91 crystals) and the entropy at 298 K 1.2% (62), with nine in ten within about 6 and 4%, but one soft polar mode was 30% too low."}, "notes": ["The force constants are from frozen waves at 3 distinct wavevectors, on a superlattice that is at least 15 Å across.", "The LO–TO splitting is from Born charges and ε∞ found by perturbation theory in our DFT code with r²SCAN.", "The sums over the modes are given whether or not the crystal survives to each temperature, and leave out anharmonicity and thermal expansion.", "The sums also lack the part of the 4f electrons that are held in the core.", "An instability between the calculated wavevectors could be missed, as could a weak one to a uniform strain.", "The Debye temperature is that of a Debye spectrum with the same mean frequency, and can lie far from the usual one, which rests on the sound waves.", "The dispersion's lines are in the reciprocal axes of the conventional cell, and run from Γ up to the wave that doubles the primitive cell. A point with * is interpolated, which is least sure for the lowest branches, and can make a real mode imaginary. At ζ = 0 the longitudinal modes have their shift for that direction.", "Our tests of these vibrations against measurement had no crystal with a partly filled 4f shell in the core.", "The remaining notes are on the crystal's structure and ground state.", "Sm is calculated as trivalent, with its 4f electrons held in the core, so their moment and levels are left out. Its PAW file is pslibrary's, regenerated with an added f projector that was set by agreement with VASP.", "Sm's empty 4f level may really lie below the conduction band, and narrow the gap.", "The gap in r²SCAN is usually too narrow, unless a real 4f level lies inside it."], "caution": "The crystal's structure or ground state is in some doubt; see the notes after the results.", "structure": {"origin_choice": 2, "cell": {"a": 10.619}, "sites": [["Sm", "16c", 0, 0, 0], ["Zr", "16d", 0.5, 0.5, 0.5], ["O", "8a", 0.125, 0.125, 0.125], ["O", "48f", 0.4133, 0.125, 0.125]], "relaxed_in": "r²SCAN", "starting_structure": "a calculated one from the Materials Project"}, "values": {"has_imaginary_modes": false, "highest_frequency_cm-1": 774, "optical_frequencies_at_gamma_cm-1": [42, 42, 42, 81, 81, 88, 88, 88, 118, 118, 118, 124, 124, 132, 132, 132, 189, 189, 189, 206, 206, 206, 228, 247, 247, 247, 295, 295, 295, 296, 308, 308, 308, 328, 328, 328, 330, 330, 363, 390, 390, 390, 395, 395, 412, 412, 412, 495, 508, 508, 508, 531, 531, 531, 571, 571, 571, 580, 580, 580, 763, 763, 763], "frequencies_at_zone_boundary_cm-1": {"L": [43, 59, 59, 65, 65, 86, 86, 103, 103, 115, 119, 119, 125, 136, 136, 150, 171, 171, 181, 181, 181, 186, 186, 193, 203, 225, 248, 268, 268, 275, 279, 286, 286, 306, 306, 313, 330, 330, 350, 350, 359, 368, 368, 398, 400, 400, 407, 407, 418, 429, 471, 471, 523, 537, 537, 550, 572, 579, 584, 584, 585, 585, 674, 763, 765, 765], "X": [53, 53, 65, 65, 76, 76, 90, 90, 114, 114, 119, 119, 158, 158, 160, 160, 162, 162, 171, 171, 177, 177, 186, 186, 239, 239, 245, 245, 270, 270, 273, 273, 298, 298, 321, 321, 339, 339, 344, 344, 348, 348, 385, 385, 398, 398, 408, 408, 423, 423, 466, 466, 528, 528, 548, 548, 573, 573, 587, 587, 589, 589, 721, 721, 769, 769]}, "dispersion_cm-1": {"(ζ, 0, 0)": {"ζ = 0": [0, 0, 0, 42, 42, 42, 81, 81, 88, 88, 94, 118, 118, 124, 124, 132, 132, 132, 133, 189, 189, 205, 206, 206, 228, 235, 247, 247, 247, 295, 295, 295, 296, 308, 308, 308, 328, 328, 330, 330, 363, 385, 390, 390, 395, 395, 412, 412, 412, 473, 495, 508, 508, 531, 531, 531, 571, 571, 571, 580, 580, 580, 675, 763, 763, 763], "ζ = 1/2*": [47, 47, 51, 55, 55, 76, 91, 96, 96, 98, 118, 118, 129, 138, 140, 142, 142, 150, 155, 180, 180, 189, 189, 208, 212, 234, 259, 260, 260, 278, 288, 290, 295, 295, 320, 320, 328, 328, 328, 333, 366, 379, 380, 392, 394, 394, 404, 404, 420, 441, 486, 486, 529, 531, 531, 541, 571, 578, 581, 581, 585, 585, 685, 754, 766, 766], "ζ = 1": [53, 53, 65, 65, 76, 76, 90, 90, 114, 114, 119, 119, 158, 158, 160, 160, 162, 162, 171, 171, 177, 177, 186, 186, 239, 239, 245, 245, 270, 270, 273, 273, 298, 298, 321, 321, 339, 339, 344, 344, 348, 348, 385, 385, 398, 398, 408, 408, 423, 423, 466, 466, 528, 528, 548, 548, 573, 573, 587, 587, 589, 589, 721, 721, 769, 769]}, "(ζ, ζ, 0)": {"ζ = 0": [0, 0, 0, 42, 42, 42, 81, 81, 88, 88, 94, 118, 118, 124, 124, 132, 132, 132, 133, 189, 189, 205, 206, 206, 228, 235, 247, 247, 247, 295, 295, 295, 296, 308, 308, 308, 328, 328, 330, 330, 363, 385, 390, 390, 395, 395, 412, 412, 412, 473, 495, 508, 508, 531, 531, 531, 571, 571, 571, 580, 580, 580, 675, 763, 763, 763], "ζ = 1/2*": [47, 56, 57, 63, 68, 78, 87, 106, 107, 112, 119, 120, 137, 140, 142, 146, 156, 158, 163, 175, 182, 190, 195, 202, 224, 228, 249, 252, 264, 276, 283, 289, 290, 299, 305, 322, 330, 332, 342, 347, 360, 365, 378, 390, 399, 401, 403, 407, 420, 428, 473, 476, 526, 534, 538, 545, 572, 577, 584, 585, 585, 587, 685, 748, 765, 773], "ζ = 1": [53, 53, 65, 65, 76, 76, 90, 90, 114, 114, 119, 119, 158, 158, 160, 160, 162, 162, 171, 171, 177, 177, 186, 186, 239, 239, 245, 245, 270, 270, 273, 273, 298, 298, 321, 321, 339, 339, 344, 344, 348, 348, 385, 385, 398, 398, 408, 408, 423, 423, 466, 466, 528, 528, 548, 548, 573, 573, 587, 587, 589, 589, 721, 721, 769, 769]}, "(ζ, ζ, ζ)": {"ζ = 0": [0, 0, 0, 42, 42, 42, 81, 81, 88, 88, 94, 118, 118, 124, 124, 132, 132, 132, 133, 189, 189, 205, 206, 206, 228, 235, 247, 247, 247, 295, 295, 295, 296, 308, 308, 308, 328, 328, 330, 330, 363, 385, 390, 390, 395, 395, 412, 412, 412, 473, 495, 508, 508, 531, 531, 531, 571, 571, 571, 580, 580, 580, 675, 763, 763, 763], "ζ = 1/4*": [42, 44, 44, 54, 54, 84, 85, 85, 96, 96, 118, 118, 121, 129, 131, 131, 143, 154, 154, 186, 186, 190, 190, 215, 223, 229, 235, 262, 262, 284, 288, 288, 296, 306, 311, 311, 327, 327, 339, 339, 364, 380, 380, 392, 395, 395, 408, 408, 415, 444, 490, 490, 519, 534, 534, 538, 571, 578, 578, 579, 583, 583, 675, 763, 764, 764], "ζ = 1/2": [43, 59, 59, 65, 65, 86, 86, 103, 103, 115, 119, 119, 125, 136, 136, 150, 171, 171, 181, 181, 181, 186, 186, 193, 203, 225, 248, 268, 268, 275, 279, 286, 286, 306, 306, 313, 330, 330, 350, 350, 359, 368, 368, 398, 400, 400, 407, 407, 418, 429, 471, 471, 523, 537, 537, 550, 572, 579, 584, 584, 585, 585, 674, 763, 765, 765]}}, "density_of_states": {"bin_width_cm-1": 40, "percent_of_modes": [0, 8, 9, 8, 10, 4, 7, 7, 9, 7, 6, 3, 1, 6, 9, 0, 0, 1, 1, 3]}, "mean_frequency_cm-1": 320, "mean_frequency_by_element_cm-1": {"Sm": 114, "Zr": 222, "O": 407}, "debye_temperature_of_the_mean_frequency_K": 614, "widest_gap_cm-1": 85, "branch_groups": [{"branches": 56, "range_cm-1": [0, 550], "kinetic_energy_percent": {"O": 57, "Sm": 21, "Zr": 21}}, {"branches": 6, "range_cm-1": [571, 589], "kinetic_energy_percent": {"O": 99}}, {"branches": 4, "range_cm-1": [674, 774], "kinetic_energy_percent": {"O": 96}}], "zero_point_energy_meV_per_atom": 59.6, "vibrational_free_energy_meV_per_atom": {"50 K": 59, "100 K": 57, "200 K": 46, "298 K": 26, "600 K": -70, "1000 K": -254}, "vibrational_entropy_J_per_K_mol_atoms": {"50 K": 2.1, "100 K": 6.4, "200 K": 15.2, "298 K": 22.5, "600 K": 37.8, "1000 K": 50.1}, "isochoric_heat_capacity_J_per_K_mol_atoms": {"50 K": 3.9, "100 K": 9.2, "200 K": 16.3, "298 K": 19.9, "600 K": 23.4, "1000 K": 24.4}, "isochoric_specific_heat_at_298_K_J_per_g_K": 0.368, "mean_on_site_force_constant_N_per_m": {"Sm": 172, "Zr": 341, "O": 184}, "rms_displacement_along_one_axis_at_298_K_Å": {"Sm": 0.09, "Zr": 0.061, "O": 0.082}, "rms_displacement_along_one_axis_at_0_K_Å": {"Sm": 0.036, "Zr": 0.033, "O": 0.057}}, "measured": ["The measured heat capacity is 21.47 J/(K·mol of atoms), at 298 K, by adiabatic calorimetry (Kopan’ et al., Powder Metallurgy and Metal Ceramics, 2010).", "A measured heat capacity is at constant pressure, and so tends to lie above one at constant volume. It also includes any share of the spins and of the conduction electrons.", "Measured: Debye temperature 513.3 K (from elastic constants, ultrasonic pulse-echo).", "Measured: heat capacity 236.2 J/(mol K) (298.15 K, adiabatic calorimetry).", "Measured: heat capacity 224.33 J/(mol K) (298 K)."], "ground_state": {"method": "r²SCAN", "program": "our DFT code", "energy_above_hull_meV_per_atom": 0, "magnetic_order_without_4f_moments": "none"}, "notes_on_the_results": {"notes": ["The optical frequencies at Γ are without the shift of the longitudinal modes, which takes none above the highest.", "The zone's boundary is listed only where a wave doubles the cell. The softest mode there has 100% of its kinetic energy on Sm, and moves the atoms mostly across the wavevector. Sm moves furthest.", "The remaining notes are on the crystal's structure and ground state.", "Learned potentials relaxed some other structures of this formula and put them higher, and DFT didn't calculate them, so one may still be lower."]}, "run_times": {"this_property": ["Our DFT code, r²SCAN single point (22 atoms, 4×4×4 k-mesh): 14 s on 4 vCPUs (AMD EPYC).", "Our DFT code, r²SCAN single point, 19 runs: from 14 s (22 atoms, 4×4×4 k-mesh) to 36 s (44 atoms, 32 k-points) on 16 vCPUs (AMD EPYC), summing to 7.5 min.", "Our DFT code, r²SCAN DFPT permittivity and Born charges with their ground state (22 atoms, 3×3×3 k-mesh, 4×4×4 k-mesh for the field's response in a reduced basis): 1.9 min on 16 vCPUs (AMD EPYC).", "phonopy, phonon spectrum and thermal properties from given force constants (22 atoms): 6 s on 4 vCPUs (Intel Xeon).", "phonopy, phonon density of states from given force constants (22 atoms): 2 s on 4 vCPUs (Intel Xeon).", "phonopy, phonon dispersion from given force constants (22 atoms): 2 s on 4 vCPUs (Intel Xeon).", "Together these used 2.6 vCPU-hours."]}}